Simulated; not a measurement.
{"formula": "MgGa2Al2", "space_group": "I4/mmm", "property": "Bader charges", "method": {"name": "r²SCAN, with Bader's analysis of the density", "program": "our DFT code", "known_error": "In our tests on over 100 crystals, our DFT code's and VASP's mean charges of an element differed by 0.01 e in the median, and by about 0.3 e at most, in perchlorates, where our DFT code's match a calculation with all the electrons."}, "notes": ["A Bader charge is not an oxidation state: in a salt it's usually smaller, and in an alloy it also counts how the atoms share the space.", "Our own script averages the atoms' charges, and gives any maximum of the density on a bond between two like atoms of a non-metal or metalloid to those atoms.", "Electrons between the atoms, as in an electride, count as an atom's unless the density has a maximum there."], "structure": {"cell": {"a": 4.104, "c": 11.031}, "sites": [["Mg", "2a", 0, 0, 0], ["Ga", "4e", 0, 0, 0.3915], ["Al", "4d", 0, 0.5, 0.25]], "relaxed_in": "r²SCAN", "starting_structure": "a calculated one from the Alexandria database"}, "values": {"mean_charges_e": {"Mg": 1.5, "Ga": -2.04, "Al": 1.28}, "mean_basin_volumes_Å3": {"Mg": 8.4, "Ga": 30.9, "Al": 11.3}}, "ground_state": {"method": "r²SCAN", "program": "our DFT code", "energy_above_hull_meV_per_atom": 58, "magnetic_order": "none"}, "run_times": {"this_property": ["Our DFT code, r²SCAN single point with Bader charges (5 atoms, 864 k-points): 11 s on 4 vCPUs (AMD EPYC)."]}}